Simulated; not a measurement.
{"step": "Rh(MeCp)* + O* → Rh(cyclo[C(CH2)CHCHCHCH])* + OH*", "abbreviations": {"MeCp": "methylcyclopentadienyl, C6H7"}, "face": "Rh(100)", "about": "Part of a network of reactions for the thermal atomic layer deposition of Rh on itself. The slab was cut from the crystal at rev-vdW-DF2's lattice (a = 3.811 Å), and is 7.6 Å thick, with its lowest 60% of atoms held. In rev-vdW-DF2 its surface energy is 14% above that of the lowest face that was tried, (111). In rev-vdW-DF2's tests of this slab with Cl, CO and an adatom, a finer k-mesh than the energies' moved an energy of adsorption by up to 0.01 eV (0.6%), a wider cell (where the site was the same) by 0.007 eV (0.4%), and more held layers by 0.02 eV (1.1%), where the percentages are of those energies' mean size.", "method": "Plane-wave PAW DFT in our DFT code. rev-vdW-DF2 made the structures and vibrations, from starts that learned potentials proposed, and r²SCAN+rVV10, optB88-vdW and RPBE are single points on those structures. optB88-vdW is close kin to rev-vdW-DF2, so their agreement shows little, and RPBE has no dispersion, so it binds large fragments too weakly. A star marks what is adsorbed. Each fragment is alone in its cell on a clean face, where a film that grows is crowded and rough. Energies are electronic, with no zero-point energy unless they say so. The slab is Rh80, with its lowest 48 atoms held, in a cell of 1.16 nm² by 25 Å, with a dipole correction. Its k-mesh is 2×2 shifted for structures and 3×3 for energies, which are extrapolated from a Gaussian smearing of 0.2 eV. Each energy had a search for lower electronic states. rev-vdW-DF2's also tested for a magnet, and the other methods have spin only where it found one. Wavenumbers are with the slab held still, so by the reduced mass the stretch of a bond to one of its atoms is too low, by up to about half where that atom is much the lighter. Reactants and products are each at their lowest found, and apart, from runs that aren't among those timed here. Atoms count as bonded within 1.22 times the sum of their covalent radii plus 0.1 Å, and hollows of different stacking aren't told apart.", "search": "The learned potential PET-MAD began 18 scans and 40 guesses with the bonds half made, and refined the lowest, which it also tried at 24 other places. Another learned potential climbed from 32 copies of the lowest tops. A second search began from a low pose of Rh(MeCp)* that DFT had relaxed. DFT tried 5 of the lowest paths, and a lower one may exist. Moves between sites and conformers are taken to be faster than the step. One calculator jumped between all these structures, which is the likely cause of any warning on its trajectory's energy.", "known_errors": ["Against 15 barriers of small molecules on Ru, Rh, Ir and NiAl, derived from measurements (three are those of functionals that match molecular beams, one of them RPBE), the mean absolute error was 0.41 eV (46% of the mean size) in rev-vdW-DF2, 0.50 (55%) in r²SCAN+rVV10, 0.35 (39%) in optB88-vdW and 0.16 (18%) in RPBE. On average rev-vdW-DF2 put the 7 from the gas 0.56 eV (77%) too low, the 5 splittings on the surface 0.29 eV (31%) too low and the 3 recombinations 0.28 eV (22%) too high. In rev-vdW-DF2, 29 differences between them of over 0.2 eV (0.87 on average) were 58% off, and 86% had the right sign. So rev-vdW-DF2 missed our pass mark (0.2 eV and 25%, with differences under 50% off and 85% right in sign). RPBE met it. Trends between faces are barely tested. No measured case had a halogen, a precursor or a large ligand, or was on Mo or a silicide.", "In all 26 whole reactions that were checked against tabulated enthalpies (of metal halides, carbonyls and RuO₄), all four methods put the way from the gaseous precursor to the film too far uphill, by a mean 1.6 to 1.9 eV a molecule (47% to 57% of the mean size). Their spread doesn't show this error, and how it's shared among the steps is unknown.", "A random 162 steps were searched again on PET-MAD alone, about three times as hard and from another seed. In rev-vdW-DF2 its top was over 0.1 eV lower (about 14% of a typical barrier) in 24, and that much higher in 11. Only 10 of the lower ones were converged saddles that lead to the products, and those were at most 0.5 eV lower.", "As a test of the program alone, VASP made r²SCAN+rVV10 single points on the same structures for 1099 steps of smaller fragments without spin. Its barriers differed from our DFT code's by a mean 0.004 eV (0.6% of their mean size), and by at most 0.03."], "outcome": "The top is a saddle that was converged on DFT's forces, with a negative curvature along its mode. DFT relaxations from its two sides gave the structures before and after it. Those could stop at 0.05 eV/Å, so either may be a shelf and no true minimum.", "top_above_the_reactants_eV": {"rev-vdW-DF2": 1.1, "r²SCAN+rVV10": 1.27, "optB88-vdW": 1.07, "RPBE": 0.96, "range": "0.31 eV, 28% of their mean size (0.20 eV without RPBE)"}, "reaction_energy_eV": {"rev-vdW-DF2": -0.48, "r²SCAN+rVV10": -0.47, "optB88-vdW": -0.47, "RPBE": -0.55, "range": "0.08 eV, 16% of their mean size (0.01 eV without RPBE)", "signs": "agree"}, "rates": {"about": "By transition-state theory, at kT/h over the highest in free energy of the top and the two sides, with no tunnelling, diffusion or count of equivalent paths. Where two fragments meet, a constant is per site, and is to be multiplied by both coverages. The adsorbate's atoms vibrate harmonically on a rigid slab, with imaginary modes and those under 50 cm⁻¹ raised to that, which understates the entropy of what is loosely bound.", "°C": [200, 300, 400], "forward": {"rev-vdW-DF2_zero_point_change_to_the_top_eV": -0.12, "rev-vdW-DF2_prefactor_over_the_top_at_300_°C_per_s": "1.9e+12", "log10_rate_constant_per_s": {"rev-vdW-DF2": [1.8, 3.6, 4.9], "r²SCAN+rVV10": [0.0, 2.1, 3.6], "optB88-vdW": [2.2, 3.9, 5.2], "RPBE": [3.2, 4.8, 6.0], "range": [3.2, 2.7, 2.4], "range_without_RPBE": [2.2, 1.8, 1.6]}}, "backward": {"rev-vdW-DF2_zero_point_change_to_the_top_eV": -0.14, "rev-vdW-DF2_prefactor_over_the_top_at_300_°C_per_s": "3.8e+12", "log10_rate_constant_per_s": {"rev-vdW-DF2": [-2.8, -0.1, 1.8], "r²SCAN+rVV10": [-4.5, -1.5, 0.6], "optB88-vdW": [-2.3, 0.3, 2.2], "RPBE": [-2.1, 0.5, 2.3], "range": [2.4, 2.0, 1.7], "range_without_RPBE": [2.2, 1.8, 1.6]}}}, "in_rev-vdW-DF2": {"apart": {"Rh(MeCp)*": "Rh to 4 Rh; C to 1 Rh (×5)", "O*": "O to 4 Rh", "Rh(cyclo[C(CH2)CHCHCHCH])*": "Rh to 4 Rh; C to 1 Rh (×5)", "OH*": "O to 2 Rh"}, "along_the_path": {"before": {"eV_against_the_top_on_the_structures_mesh": -0.89, "parting_C2–H5_Å": 1.1, "forming_H5–O15_Å": 2.65, "bonded": "Rh to 4 Rh; C to 1 Rh (×4); O to 4 Rh"}, "top": {"eV_against_the_top_on_the_structures_mesh": 0.0, "parting_C2–H5_Å": 1.38, "forming_H5–O15_Å": 1.2, "bonded": "Rh to 4 Rh; C to 1 Rh (×3); O to 2 Rh"}, "after": {"eV_against_the_top_on_the_structures_mesh": -0.23, "parting_C2–H5_Å": 1.98, "forming_H5–O15_Å": 0.99, "bonded": "Rh to 4 Rh; C to 1 Rh (×3); O to 2 Rh"}}, "at_the_top": {"bonds_to_the_slab_Å": {"Rh1–Rh(s)": [2.51, 2.54, 2.55, 2.59], "C9–Rh(s)": [2.23], "C11–Rh(s)": [2.08], "C13–Rh(s)": [2.19], "O15–Rh(s)": [1.98, 1.99]}, "own_bonds_Å": {"C2–H5": 1.38, "C2–C6": 1.41, "Rh1–C7": 2.08, "C6–C7": 1.47, "C7–C9": 1.48, "C9–C11": 1.48, "C6–C13": 1.46, "C11–C13": 1.48, "H5–O15": 1.2}, "bader_charge_e": -0.7, "bader_charges_e": {"Rh1": 0.06, "C2": -0.14, "C6": -0.02, "C7": -0.12, "C9": -0.09, "C11": -0.09, "C13": -0.11, "O15": -0.86}, "work_function_eV": {"clean": 5.37, "with_it": 4.55}, "d_band_centre_of_the_bonded_atoms_when_clean_eV": -1.7, "largest_move_of_a_slab_atom_Å": 0.22, "wavenumbers_cm-1": "1266i 85 111 118 129 153 172 196 299 311 338 364 392 430 541 570 600 621 656 729 743 771 814 877 896 909 928 971 979 1012 1162 1172 1195 1233 1251 1262 1289 1381 1483 2863 2967 2990 3004 3045 3081", "structure_Å": "Rh1 0.00 0.00 1.70; C2 2.25 -2.70 3.33; H3 2.46 -1.80 3.92; H4 2.66 -3.63 3.74; H5 3.18 -2.67 2.31; C6 0.98 -2.80 2.72; C7 -0.09 -1.79 2.75; H8 -0.16 -1.19 3.68; C9 -1.32 -2.43 2.22; H10 -2.29 -2.16 2.64; C11 -1.02 -3.86 2.00; H12 -1.69 -4.62 2.43; C13 0.45 -4.03 2.13; H14 0.85 -4.99 2.49; O15 4.05 -2.75 1.48; Rh(s) -1.46 -1.52 0.19; Rh(s) -1.45 1.27 0.03; Rh(s) 1.29 -1.42 0.02; Rh(s) 1.33 1.30 0.01; Rh(s) -1.42 -4.15 -0.02; Rh(s) 1.23 -4.13 0.09; Rh(s) 3.97 -4.18 0.10; Rh(s) 3.98 -1.37 0.07"}}, "doubts": ["Some of these results are doubtful; see the notes after them."], "notes_on_the_results": {"doubts": ["Rh(MeCp)* has a ligand that touches its Rh only by another atom than the usual C, which is 3.08 Å away.", "Rh(MeCp)* has a ring that lies on the slab, and holds its Rh by only one carbon, so it's well on the way to splitting.", "Rh(cyclo[C(CH2)CHCHCHCH])* has a ring that lies on the slab, and holds its Rh by only one carbon, so it's well on the way to splitting."]}, "run_times": ["a search for a fragment's poses with the learned potential PET-MAD (94 atoms): 738 s on 16 vCPUs (AMD EPYC).", "a search for a step's saddles with the learned potential PET-MAD, 2 runs (95 atoms): 1,672 to 2,463 s each on 16 vCPUs (AMD EPYC, Intel Xeon).", "rev-vdW-DF2 search for a saddle and its ends in our DFT code, with the learned potential PET-MAD choosing the steps, 3 runs (95 atoms): 610 to 8,755 s each on 16 vCPUs (AMD EPYC, Intel Xeon).", "rev-vdW-DF2 relaxation of a slab in our DFT code (80 atoms): 67 s on 16 vCPUs (Intel Xeon).", "rev-vdW-DF2 single point on a slab in our DFT code, with a search for lower electronic states, 3 runs (80 to 95 atoms): 36 to 509 s each on 16 vCPUs (AMD EPYC).", "r²SCAN+rVV10 single point on a slab in our DFT code, with a search for lower electronic states, 2 runs (80 to 95 atoms): 157 to 211 s each on 16 vCPUs (AMD EPYC).", "optB88-vdW single point on a slab in our DFT code, with a search for lower electronic states, 2 runs (80 to 95 atoms): 80 to 129 s each on 16 vCPUs (AMD EPYC, Intel Xeon).", "RPBE single point on a slab in our DFT code, with a search for lower electronic states, 2 runs (80 to 95 atoms): 50 to 153 s each on 16 vCPUs (AMD EPYC, Intel Xeon).", "searches for saddles and their ends with a learned potential, and not DFT (95 atoms): 22 s on one shared H100.", "rev-vdW-DF2 force constants of an adsorbate by finite differences in our DFT code, 3 runs (95 atoms): 593 to 674 s each on 16 vCPUs (AMD EPYC, Intel Xeon)."]}